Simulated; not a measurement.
{"material": "amorphous Sn₀.₉Zr₀.₁O₂ on monolayer MoSe₂", "family": "amorphous insulators on monolayer channels", "design": {"channel": "MoSe2", "host": "Sn", "guest": "Zr", "share": 0.1, "nitrogen": 0}, "what": "one cell of amorphous Sn₀.₉Zr₀.₁O₂", "formula": "Sn33Zr4O74", "method": "Quenched from the melt with the learned potential PET-MAD, which also gave the vibrations, and relaxed with its cell in r²SCAN (our DFT code). The gap with vibrations is from one snapshot, so its difference from the gap at rest is noisy. A gap is at Γ. It passes over one filled level for every 20 anions, and up to as many empty ones that are spread over fewer than ten atoms. The optical permittivity is from r²SCAN in VASP.", "check_against_measurements": {"summary": "This method failed its check, against 20 barriers for holes by photoemission on MoS₂ and WS₂ of one or more layers. A change of insulator was 1.31 eV off (root mean square), where 0.5 was allowed and predicting no change gives 1.28. The values were 1.0 eV off, and the worst, one each of TiO₂ and ZnO, 2.5 eV. Three changes of channel on silica were 0.95 eV off, against 0.57. Six conduction edges by internal photoemission were from 0.4 eV too low to 1.4 eV too high. These figures are from before hydrogen was tethered to the anions in the melt. The channel's gap, which the barrier for electrons subtracts, is unchecked, as are the density, the permittivity and the bonds.", "properties": {}}, "caveats": ["By our own rule, a cell is partly crystallised if its cations' strongest Bragg peak is over half a perfect crystal's. Glassy ones have 0.15 to 0.4 of it, and some lie between.", "The hybrid's gaps of these glasses can miss those of real films by about 2 eV either way. Silica's is 9.9 eV against a measured 8.9 (Afanas'ev and Stesmans, 2000)."], "quench_ps": 14.1, "partly_crystallised": false, "density_g_cm3": 5.95, "optical_permittivity_zz": 3.993, "gap_ev": {"r2scan": 1.849, "hse06": 2.88, "dielectric_dependent_pbe0": 3.618, "dielectric_dependent_pbe0_with_vibrations": 3.312}, "cations": {"Sn": {"anions_around": 5.667, "median_bond_angstrom": 2.058}, "Zr": {"anions_around": 6.5, "median_bond_angstrom": 2.154}}, "largest_force_left_ev_angstrom": 0.027, "structure_from_learned_potential": {"lattice_angstrom": [[11.569, 0.0, 0.0], [0.0, 11.569, 0.0], [0.0, 0.0, 11.569]], "sites_fractional": [["O", 0.9911, 0.8918, 0.046], ["Sn", 0.631, 0.8058, 0.5794], ["O", 0.862, 0.6917, 0.0716], ["O", 0.0786, 0.616, 0.0464], ["Sn", 0.688, 0.4414, 0.0267], ["O", 0.4316, 0.7932, 0.3465], ["Sn", 0.7785, 0.0187, 0.4242], ["O", 0.6424, 0.3736, 0.3171], ["O", 0.6412, 0.361, 0.604], ["Sn", 0.4857, 0.097, 0.4166], ["O", 0.6762, 0.646, 0.4967], ["O", 0.651, 0.8989, 0.4297], ["O", 0.8953, 0.2771, 0.3622], ["Sn", 0.0184, 0.1571, 0.3286], ["O", 0.8862, 0.4795, 0.5987], ["O", 0.6993, 0.5263, 0.7387], ["O", 0.9924, 0.735, 0.2422], ["Sn", 0.2509, 0.6017, 0.056], ["Sn", 0.8624, 0.6315, 0.5262], ["O", 0.9707, 0.1852, 0.999], ["O", 0.8441, 0.0445, 0.8379], ["Sn", 0.2021, 0.1649, 0.8337], ["Sn", 0.4939, 0.2634, 0.6423], ["O", 0.3467, 0.8598, 0.8078], ["Sn", 0.2959, 0.4056, 0.7951], ["O", 0.9041, 0.6615, 0.8313], ["O", 0.4563, 0.8638, 0.5715], ["O", 0.6652, 0.6091, 0.963], ["Sn", 0.1366, 0.6852, 0.3248], ["Sn", 0.4567, 0.3898, 0.3452], ["O", 0.5866, 0.1965, 0.7766], ["O", 0.6625, 0.1429, 0.3858], ["O", 0.7511, 0.8788, 0.1811], ["O", 0.7488, 0.2827, 0.1019], ["O", 0.1187, 0.0135, 0.8715], ["Zr", 0.9278, 0.5646, 0.1861], ["O", 0.0729, 0.5178, 0.3022], ["Zr", 0.0762, 0.32, 0.0371], ["O", 0.3182, 0.0389, 0.4531], ["Sn", 0.4438, 0.9718, 0.709], ["O", 0.0866, 0.2629, 0.2067], ["Sn", 0.7864, 0.3832, 0.7002], ["Sn", 0.2097, 0.1491, 0.5488], ["O", 0.4318, 0.1942, 0.0764], ["O", 0.8149, 0.0683, 0.5789], ["O", 0.8532, 0.0769, 0.274], ["O", 0.0927, 0.1678, 0.6871], ["Sn", 0.5159, 0.1917, 0.9317], ["Sn", 0.2852, 0.5484, 0.5548], ["O", 0.5244, 0.5141, 0.4413], ["O", 0.4165, 0.6306, 0.615], ["O", 0.954, 0.4291, 0.0843], ["O", 0.9019, 0.8954, 0.3972], ["Sn", 0.7393, 0.681, 0.8041], ["O", 0.011, 0.9263, 0.6739], ["O", 0.6244, 0.6997, 0.2325], ["O", 0.5429, 0.8513, 0.0817], ["O", 0.2032, 0.8573, 0.5923], ["O", 0.2005, 0.5022, 0.6913], ["O", 0.4488, 0.4229, 0.7061], ["O", 0.1605, 0.8576, 0.3694], ["O", 0.3604, 0.2437, 0.8487], ["O", 0.2174, 0.4263, 0.1227], ["Sn", 0.1748, 0.8888, 0.7595], ["O", 0.8365, 0.5782, 0.357], ["O", 0.4772, 0.4733, 0.1912], ["Sn", 0.9231, 0.8958, 0.2146], ["Sn", 0.3184, 0.8483, 0.4577], ["Sn", 0.396, 0.8594, 0.9803], ["O", 0.5419, 0.3666, 0.9783], ["O", 0.2477, 0.6788, 0.457], ["O", 0.0149, 0.7055, 0.4929], ["O", 0.6769, 0.1119, 0.9725], ["O", 0.0616, 0.0585, 0.478], ["O", 0.1926, 0.1674, 0.0147], ["Sn", 0.9371, 0.0862, 0.6929], ["Sn", 0.6821, 0.983, 0.8556], ["Sn", 0.1263, 0.0118, 0.0521], ["Zr", 0.5608, 0.5421, 0.6209], ["O", 0.296, 0.447, 0.4171], ["O", 0.3321, 0.4732, 0.952], ["O", 0.1473, 0.3327, 0.8666], ["O", 0.7748, 0.3722, 0.8914], ["O", 0.7989, 0.7615, 0.6362], ["O", 0.1425, 0.2529, 0.4212], ["O", 0.058, 0.0195, 0.2154], ["O", 0.3746, 0.6931, 0.9864], ["O", 0.1335, 0.7655, 0.8658], ["O", 0.8714, 0.2427, 0.751], ["Sn", 0.1842, 0.3773, 0.2987], ["Sn", 0.0453, 0.8799, 0.5043], ["Sn", 0.7534, 0.2496, 0.2728], ["Sn", 0.6941, 0.7455, 0.073], ["O", 0.502, 0.0936, 0.5923], ["O", 0.2706, 0.9253, 0.0704], ["O", 0.3072, 0.2667, 0.6334], ["O", 0.6227, 0.9359, 0.7035], ["O", 0.5003, 0.0228, 0.2669], ["O", 0.4641, 0.2619, 0.4603], ["Sn", 0.9924, 0.7349, 0.9556], ["Sn", 0.559, 0.8631, 0.2624], ["O", 0.5886, 0.7049, 0.7162], ["O", 0.4962, 0.0022, 0.8861], ["Sn", 0.3901, 0.3615, 0.0886], ["O", 0.7224, 0.826, 0.9128], ["Sn", 0.8192, 0.208, 0.9326], ["Zr", 0.6633, 0.5553, 0.3274], ["O", 0.2791, 0.048, 0.7078], ["O", 0.75, 0.5172, 0.1684], ["O", 0.3392, 0.2962, 0.2561], ["O", 0.2613, 0.6627, 0.2128]]}, "structure_after_r2scan": {"lattice_angstrom": [[11.512, 0.261, 0.195], [0.261, 11.694, 0.131], [0.195, 0.131, 11.342]], "sites_fractional": [["O", 0.9829, 0.8905, 0.0407], ["Sn", 0.6322, 0.8024, 0.58], ["O", 0.8598, 0.6927, 0.0756], ["O", 0.0751, 0.613, 0.0408], ["Sn", 0.6655, 0.4419, 0.0447], ["O", 0.427, 0.8248, 0.3194], ["Sn", 0.7755, 0.0201, 0.4378], ["O", 0.6446, 0.3802, 0.3332], ["O", 0.6658, 0.3646, 0.6082], ["Sn", 0.4798, 0.1115, 0.4161], ["O", 0.6761, 0.641, 0.5047], ["O", 0.6564, 0.8993, 0.4303], ["O", 0.8992, 0.2834, 0.3521], ["Sn", 0.019, 0.1573, 0.3228], ["O", 0.9004, 0.4801, 0.6143], ["O", 0.6958, 0.5259, 0.7478], ["O", 0.9948, 0.7349, 0.2408], ["Sn", 0.2485, 0.5995, 0.0365], ["Sn", 0.8743, 0.6279, 0.5314], ["O", 0.9651, 0.1804, 0.0137], ["O", 0.8438, 0.0325, 0.8531], ["Sn", 0.2022, 0.1672, 0.813], ["Sn", 0.5351, 0.2589, 0.6386], ["O", 0.3466, 0.8617, 0.8108], ["Sn", 0.2929, 0.3953, 0.7789], ["O", 0.9014, 0.6588, 0.832], ["O", 0.4565, 0.8655, 0.5647], ["O", 0.6589, 0.6102, 0.9727], ["Sn", 0.1437, 0.6856, 0.3189], ["Sn", 0.4616, 0.4021, 0.346], ["O", 0.6093, 0.1816, 0.7794], ["O", 0.6595, 0.1535, 0.4142], ["O", 0.7474, 0.8838, 0.179], ["O", 0.732, 0.2797, 0.1139], ["O", 0.1052, 0.0162, 0.8583], ["Zr", 0.9324, 0.5622, 0.1872], ["O", 0.0778, 0.5201, 0.3033], ["Zr", 0.0795, 0.3116, 0.0351], ["O", 0.3166, 0.0499, 0.4454], ["Sn", 0.4427, 0.9692, 0.7076], ["O", 0.1098, 0.2511, 0.204], ["Sn", 0.7988, 0.3877, 0.7204], ["Sn", 0.1973, 0.1517, 0.5445], ["O", 0.4206, 0.1948, 0.0766], ["O", 0.8136, 0.0706, 0.5907], ["O", 0.842, 0.0826, 0.2821], ["O", 0.0757, 0.1629, 0.6809], ["Sn", 0.5119, 0.184, 0.9311], ["Sn", 0.2887, 0.5595, 0.5517], ["O", 0.517, 0.528, 0.4407], ["O", 0.4109, 0.6284, 0.6345], ["O", 0.9624, 0.4226, 0.0965], ["O", 0.9005, 0.895, 0.4007], ["Sn", 0.7344, 0.6784, 0.8094], ["O", 0.0085, 0.9189, 0.6725], ["O", 0.6295, 0.7069, 0.2429], ["O", 0.54, 0.854, 0.0813], ["O", 0.2053, 0.8516, 0.5872], ["O", 0.1987, 0.5092, 0.6876], ["O", 0.4498, 0.4069, 0.6852], ["O", 0.1605, 0.8583, 0.3602], ["O", 0.3681, 0.2352, 0.8375], ["O", 0.2198, 0.4211, 0.1156], ["Sn", 0.1755, 0.8881, 0.7571], ["O", 0.844, 0.5783, 0.3638], ["O", 0.5023, 0.4608, 0.1687], ["Sn", 0.9198, 0.8936, 0.2147], ["Sn", 0.3192, 0.8574, 0.4476], ["Sn", 0.392, 0.8538, 0.9859], ["O", 0.5417, 0.3576, 0.9636], ["O", 0.2702, 0.6849, 0.4398], ["O", 0.0261, 0.7014, 0.4928], ["O", 0.6707, 0.1051, 0.9841], ["O", 0.0629, 0.0564, 0.4683], ["O", 0.192, 0.1571, 0.9959], ["Sn", 0.9333, 0.0772, 0.7072], ["Sn", 0.6791, 0.9867, 0.8531], ["Sn", 0.1102, 0.0141, 0.0392], ["Zr", 0.5598, 0.5438, 0.6278], ["O", 0.294, 0.4525, 0.4171], ["O", 0.3306, 0.4717, 0.9332], ["O", 0.1449, 0.3328, 0.8621], ["O", 0.7773, 0.3765, 0.9104], ["O", 0.8009, 0.7572, 0.6337], ["O", 0.1339, 0.2595, 0.4215], ["O", 0.0455, 0.0188, 0.2087], ["O", 0.3807, 0.6889, 0.9813], ["O", 0.133, 0.7609, 0.8608], ["O", 0.8653, 0.235, 0.7689], ["Sn", 0.1874, 0.3774, 0.2985], ["Sn", 0.046, 0.877, 0.5015], ["Sn", 0.7502, 0.2483, 0.2859], ["Sn", 0.6912, 0.745, 0.0749], ["O", 0.4949, 0.0982, 0.5957], ["O", 0.2525, 0.9167, 0.0639], ["O", 0.2653, 0.2625, 0.6524], ["O", 0.6237, 0.9338, 0.6993], ["O", 0.5257, 0.0459, 0.2655], ["O", 0.4622, 0.2739, 0.4699], ["Sn", 0.987, 0.7358, 0.9511], ["Sn", 0.5739, 0.8816, 0.2604], ["O", 0.5848, 0.7061, 0.7211], ["O", 0.4928, 0.0034, 0.884], ["Sn", 0.3915, 0.3624, 0.0791], ["O", 0.7178, 0.8253, 0.9107], ["Sn", 0.8093, 0.2063, 0.9512], ["Zr", 0.671, 0.5604, 0.3353], ["O", 0.2736, 0.0402, 0.6964], ["O", 0.7538, 0.5153, 0.1739], ["O", 0.3535, 0.3074, 0.2602], ["O", 0.2643, 0.6484, 0.1989]]}, "run_times": ["r²SCAN and HSE06 on the channel in our DFT code, 2 runs (3 to 12 atoms): 10 to 58 s each on 16 vCPUs (AMD EPYC).", "melt, quench and vibrations of the glass with PET-MAD, 6 runs (111 atoms): 1,731 to 2,697 s each on 4 vCPUs (AMD EPYC).", "r²SCAN relaxation of the glass in our DFT code, 6 runs (111 atoms): 116 to 517 s each on 16 vCPUs (AMD EPYC, Intel Xeon).", "levels of the glass in our DFT code, once with HSE06 and twice with dielectric-dependent PBE0, 6 runs (111 atoms): 345 to 764 s each on 16 vCPUs (AMD EPYC, Intel Xeon).", "melt and quench of the film with PET-MAD, 16 runs (141 atoms): 1,997 to 3,163 s each on 4 vCPUs (AMD EPYC).", "relaxation of the sheet on the film with PET-MAD and D3, 16 runs (177 atoms): 268 to 805 s each on 4 vCPUs (AMD EPYC, Intel Xeon).", "r²SCAN+rVV10 relaxation of the stack in our DFT code, 16 runs (177 atoms): 80 to 367 s each on 16 vCPUs (AMD EPYC, Intel Xeon)."]}